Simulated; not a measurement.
{"formula": "CaFeBN", "space_group": "P4/nmm", "property": "magnetocrystalline anisotropy and orbital moments", "method": {"name": "r²SCAN with spin–orbit coupling, in the projected form, by second variation, summed by tetrahedra", "program": "dft", "known_error": "On 20 ferromagnetic metals in our tests, given their measured structures and orders, it had the measured easy direction for 16 and the anisotropy constant within a factor of two for 10, but another order can reverse its sign. r²SCAN has no unique form for spins that can tilt. On 60 random magnets with small cells, in the DFT code but with smearing, older PAW data and coarser k-meshes, the spin–orbit part in its multicollinear form, which we trust less, differed from the projected form's by a median of 21%, and had the other sign for 6. In the projected form, second variation came within 10% of self-consistent runs for 56 of the 58 of those that had both."}, "notes": ["The anisotropy is for 0 K, and includes the dipolar energy. We haven't tested the orbital moments against measurements.", "The remaining notes are on the crystal's structure and ground state.", "r²SCAN can give a metal moments that are too large, or that the real one lacks, and can choose the wrong order."], "caution": "The crystal's structure or ground state is in some doubt; see the notes after the results.", "structure": {"origin_choice": 2, "cell": {"a": 3.475, "c": 8.02}, "sites": [["Ca", "2c", 0.25, 0.25, 0.346], ["Fe", "2a", 0.75, 0.25, 0], ["B", "2c", 0.25, 0.25, 0.8222], ["N", "2c", 0.25, 0.25, 0.6519]], "relaxed_in": "r²SCAN", "starting_structure": "a calculated one from the Alexandria database"}, "values": {"anisotropy_constant_MJ_per_m3": -1.42, "anisotropy_energy_meV_per_magnetic_atom": -0.43, "easy_plane_at_right_angles_to": "c", "direction_is_clear_of_the_k_point_error": true, "field_that_turns_it_out_of_the_plane_T": 7.5, "spin_magnetisation_T": 0.48, "orbital_moments_μB": {"spins along c": {"Fe": 0.044}, "spins along a": {"Fe": 0.079}}}, "ground_state": {"method": "r²SCAN", "program": "dft", "energy_above_hull_meV_per_atom": 95, "magnetic_order": "ferromagnetic"}, "notes_on_the_results": {"notes": ["Spin–orbit coupling is added to the collinear state by second variation. In r²SCAN the spin moments within atomic spheres are Ca −0.03, Fe 2.27, B −0.03 μB.", "The spins lie in the plane at right angles to c. Along c they cost 0.43 meV per magnetic atom more, so K = −1.42 MJ/m³, to within about 0.03 from the k-points and how they are summed.", "In meV per magnetic atom, the energy along a less that along c is made of −0.347 from spin–orbit coupling in second variation with smearing, +0.012 from removing the smearing and −0.095 from the dipolar fields between the atoms (without a sample's shape). Half the change in each element's spin–orbit energy is Ca −0.002, Fe −0.341, B +0.000, N −0.001. That splits what two elements cause together equally between them, and would add up to the first part if second order were exact.", "Orbital moments are means over a site's atoms, projected on orthogonalised (Löwdin) atomic orbitals, in second variation, and positive where parallel to the atom's spin.", "As a magnet it has no easy axis, and so no magnetic hardness.", "The dipolar part is summed over the spin density of the run without spin–orbit coupling. It leaves out each atom's field on itself, taking an atom to be all the points that lie nearest to it. With touching spheres as the atoms, it would be −0.096 meV per magnetic atom, in place of −0.095.", "In its projected form, r²SCAN sees the spin density only along the direction that is being tested, so a tilt of the spins away from that direction has no exchange field.", "The finest k-mesh has 3,456 points. The directions' energies are summed on it by tetrahedra, which have no smearing but converge more slowly with the k-mesh. The density, the spin and orbital moments and the elements' shares have a Gaussian smearing of 0.1 eV. The PAW data and the cutoff, of 561 eV, are the defaults of the DFT code.", "The remaining notes are on the crystal's structure and ground state.", "Without a U, r²SCAN may turn an insulating nitride with moments into a metal: in our tests HSE06 opened a gap of over 0.3 eV in 12 of 40 such metals."]}, "run_times": {"this_property": ["r²SCAN single point (8 atoms, 432 k-points, spin-polarised): 13 s on 4 vCPUs (Intel Xeon).", "NumPy and SciPy, dipolar sum over the spin density: 3 s on 4 vCPUs (Intel Xeon).", "r²SCAN single point with force-theorem magnetic anisotropy, continued from the converged state (8 atoms, 432 k-points, 3,456-point k-mesh for the non-self-consistent bands, spin-polarised): 1.7 min on 4 vCPUs (Intel Xeon).", "Together these used 7.7 vCPU-minutes."]}}